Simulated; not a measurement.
{"property": "core-level binding energies and their shifts (XPS)", "surface": "Si(100)-(2×1), with one F on each dimer atom", "species": "SiMe3(NMe2) ((dimethylamino)trimethylsilane), adsorbed whole. Its N is bonded to 1 Si of the surface.", "structure_from": "r²SCAN+rVV10 in our DFT code relaxed it, after a search with a learned potential. It's the lowest structure found in which the adsorbate stays whole, and its reactions, which may lead lower, weren't searched for. In that functional it lies at -0.62 eV from the clean slab and the free adsorbate.", "series": ["Core levels after adsorption of trimethylsilyl compounds, Me3SiX, on Si(100)-(2×1), with one F on each dimer atom, changing the group X", "Core levels after adsorption of SiMe3(NMe2) on Si(100), changing how the surface is ended"], "slab": "The slab was cut from the bulk crystal, with 7 atomic layers and an H-capped back. The lowest 2 layers and their H are held. Here its cell has 57 Si, 31 H, 8 F, 5 C and N in all, on 1.18 nm², which makes 0.85 of the added species per nm².", "definition": "A binding energy is the energy that takes one electron out of that atom's core shell, with the other electrons relaxed and the nuclei held, as in the main line of an X-ray photoelectron spectrum (XPS). It counts from the clean face's vacuum level, with the substrate's own lines held where they are on the clean face, as spectra are aligned in practice. A measured spectrum counts from the sample's Fermi level, and so lies several eV lower, so it's the distances between the lines here, the substrate's included, that compare with one. A shift is this line less the other, so that a positive one is a higher binding energy. Its initial-state part is the change in the depth of the shell's Kohn–Sham level without a hole, and its final-state part is the rest, which is negative where the hole is better screened. Satellites, multiplets and vibrations are left out.", "method": "Plane-wave PAW DFT in VASP 6.6.1, in r²SCAN, HSE06 and PBEsol, all on that one structure, with a cutoff of 450 eV, real-space projectors, Gaussian smearing of 0.05 eV, a shifted 2×2 mesh, and the Coulomb kernel cut off across the vacuum. The PAW files are Si_GW, H, F, C and N_GW. Each energy is the difference of two self-consistent total energies, with and without the hole (ΔSCF). The hole is spherical and has no spin, and the rest of the core is frozen. The runs have no spin. The electron leaves the slab. Our own classical correction turns the thin slab, with a hole in every cell, into a thick solid with one hole. It treats the hole as a charge in a layered dielectric (after Komsa and Pasquarello, Phys. Rev. Lett. 110, 095505, 2013), whose permittivity is the slab's own answer to a field in r²SCAN. With a hole the bands' fillings are held, with few or no empty bands, so VASP's warnings of too few bands and of their order are expected. The energy is minimised until a step gains under 3 meV, or for at most 16 steps (twice, if those still gain over 30), in PBEsol from the ground state's orbitals, and then in each other functional from the last one's. That aims at the state which grows out of the ground state, though where the hole pulls an empty level down, electrons can drift into it. HSE06 took one point of that mesh, plus r²SCAN's change from there to the whole mesh. Charges are Bader's, from critic2, and count the hole's own. They're only a rough guide to a shift, since a hole makes its atom's basin swell, and the border between two atoms of one element moves easily. So a species' gain of Bader electrons overstates what the hole draws from the slab, most of all where its atom is bonded to the surface. A bond here is a distance within about 0.4 Å of the sum of two covalent radii.", "scale": "The calculation gives only differences, so each functional is made to match one measured line of each element, which no shift depends on: Si 2p3/2 at 107.1 eV in SiH4 gas (our estimate from the 107.3 eV that Ozaki et al., 2016 give for Si 2p, which we take for the doublet's centre); N 1s at 405.52 eV in NH3 gas (as given by Jana and Herbert, 2023); C 1s at 290.84 eV in CH4 gas (as given by Wang and Chong, 2025).", "known_errors": "Our lab check was on bare and ended faces of Si, Ge, diamond and SiC, small organic molecules on Si and Ge, and bare III–V faces. r²SCAN missed 31 measured shifts between two lines of one element in one sample by 0.12 eV on average, or 25% of their mean size (HSE06 by 0.12 eV and PBEsol by 0.14 eV), and by 0.6 at most, and had the right sign in 24 of the 25 of 0.2 eV or more. It missed 6 distances between lines of unlike elements by 0.17 eV on average, or 0.06% (HSE06 by 0.16 eV and PBEsol by 0.24 eV), and by 0.3 at most. In a change of those from one species or surface to another it missed by 0.23 eV, or 25% of the changes' mean size. That met our own marks. It had no case like this one, with such a species on this sort of substrate, so these values' errors may be larger. On the molecules by which we chose the PAW files, r²SCAN's shifts differed on average from those of all-electron PySCF, whose whole core relaxes, by 0.18 eV for Si (7%; 6 molecules; 0.11 eV in the final-state part alone), 0.04 eV for N (1%; 8 molecules; 0.02 eV in the final-state part alone) and 0.05 eV for C (1%; 10 molecules; 0.03 eV in the final-state part alone). In tests on a few insulators and semiconductors, a line moved by 0.03 eV on average and 0.16 at most with the holes twice as far apart, at the same coverage (21 holes, in PBEsol); by 0.03 eV on average and 0.10 at most with a thicker slab (9 holes, in PBEsol); by 0.01 eV on average and 0.08 at most with a finer k-mesh (15 holes, in PBEsol); by 0.03 eV on average and 0.13 at most with a cutoff of 600 eV and exact projectors (9 holes, in r²SCAN). No shift of a surface species from a free molecule was checked against measurements, and such a one also has the error of the face's vacuum level. The lines are for this coverage, and include the field of the species in the other cells. In three PBEsol tests outside metals, a quarter of the coverage moved a line by 0.14 to 0.37 eV, or 14 to 27% of the species' change to the vacuum level. A line also depends on its structure: bonds 0.02 Å shorter moved one molecule's Hf 4f by 0.22 eV.", "substrate": {"about": "Its own lines are of a hole on one atom near the clean slab's middle, which is only 6 Å under its outermost atoms, moved by their initial-state shifts to the mean of that element's atoms there.", "binding_energy_eV": {"Si 2p3/2": {"r²SCAN": 105.54, "HSE06": 105.72, "PBEsol": 105.63}}, "standard_deviation_of_those_atoms'_levels_in_r²SCAN_eV": {"Si": 0.11}, "electronic_permittivity_in_the_slab's_middle_in_r²SCAN": 11.6, "change_of_the_vacuum_level_from_the_clean_face's_in_r²SCAN_eV": -1.77}, "lines": [{"line": "Si 2p3/2", "atom": "Si1", "which_is": "Si in SiMe3(NMe2), bonded to 3 C and N", "atoms_like_it_with_itself": 1, "bond_lengths_ang": {"C": [1.86, 1.86, 1.87], "N": [1.89]}, "height_over_the_clean_face's_outermost_heavy_atom_ang": 1.6, "binding_energy_eV": {"r²SCAN": 107.26, "HSE06": 107.33, "PBEsol": 107.17}, "shifts": [{"from": "the substrate's own line", "eV": {"r²SCAN": 1.72, "HSE06": 1.61, "PBEsol": 1.53}, "initial-state_part_in_r²SCAN_eV": 0.02, "final-state_part_in_r²SCAN_eV": 1.7}, {"from": "free SiMe3(NMe2)'s Si bonded to N and 3 C", "eV": {"r²SCAN": 1.41, "HSE06": 1.45, "PBEsol": 1.31}, "initial-state_part_in_r²SCAN_eV": 2.72, "final-state_part_in_r²SCAN_eV": -1.31}], "in_r²SCAN": {"bader_charge_without_and_with_the_hole_e": [2.83, 1.94], "species'_gain_of_bader_electrons_with_the_hole": 0.14, "correction_for_the_hole's_images_already_included_eV": 3.14}}, {"line": "N 1s", "atom": "N2", "which_is": "N in SiMe3(NMe2), bonded to 2 C and Si, and to Si of the surface", "atoms_like_it_with_itself": 1, "bond_lengths_ang": {"C": [1.49, 1.5], "Si": [1.89], "surface Si": [2.0]}, "height_over_the_clean_face's_outermost_heavy_atom_ang": 0.7, "binding_energy_eV": {"r²SCAN": 406.16, "HSE06": 406.29, "PBEsol": 406.19}, "shifts": [{"from": "free SiMe3(NMe2)'s N bonded to 2 C and Si", "eV": {"r²SCAN": 2.43, "HSE06": 2.52, "PBEsol": 2.3}, "initial-state_part_in_r²SCAN_eV": 4.44, "final-state_part_in_r²SCAN_eV": -2.01}], "in_r²SCAN": {"bader_charge_without_and_with_the_hole_e": [-1.56, -1.36], "species'_gain_of_bader_electrons_with_the_hole": 0.2, "correction_for_the_hole's_images_already_included_eV": 2.93}}, {"line": "C 1s", "atom": "C3", "which_is": "C in SiMe3(NMe2), bonded to 3 H and N", "atoms_like_it_with_itself": 2, "bond_lengths_ang": {"H": [1.09, 1.09, 1.09], "N": [1.49]}, "height_over_the_clean_face's_outermost_heavy_atom_ang": 1.1, "binding_energy_eV": {"r²SCAN": 292.08, "HSE06": 292.15, "PBEsol": 291.95}, "shifts": [{"from": "free SiMe3(NMe2)'s C bonded to 3 H and N", "eV": {"r²SCAN": 0.92, "HSE06": 0.98, "PBEsol": 0.8}, "initial-state_part_in_r²SCAN_eV": 2.57, "final-state_part_in_r²SCAN_eV": -1.65}], "in_r²SCAN": {"bader_charge_without_and_with_the_hole_e": [0.26, -0.81], "species'_gain_of_bader_electrons_with_the_hole": 0.15, "correction_for_the_hole's_images_already_included_eV": 2.98}}, {"line": "C 1s", "atom": "C4", "which_is": "C in SiMe3(NMe2), bonded to 3 H and Si", "atoms_like_it_with_itself": 3, "bond_lengths_ang": {"H": [1.09, 1.09, 1.09], "Si": [1.86]}, "height_over_the_clean_face's_outermost_heavy_atom_ang": 1.5, "binding_energy_eV": {"r²SCAN": 290.37, "HSE06": 290.41, "PBEsol": 290.34}, "shifts": [{"from": "free SiMe3(NMe2)'s C bonded to 3 H and Si", "eV": {"r²SCAN": 0.7, "HSE06": 0.72, "PBEsol": 0.6}, "initial-state_part_in_r²SCAN_eV": 1.95, "final-state_part_in_r²SCAN_eV": -1.25}], "in_r²SCAN": {"bader_charge_without_and_with_the_hole_e": [-0.68, -1.4], "species'_gain_of_bader_electrons_with_the_hole": 0.09, "range_of_the_like_atoms'_initial-state_shifts_from_this_one_eV": [-0.02, 0.28], "correction_for_the_hole's_images_already_included_eV": 3.12}}, {"line": "Si 2p3/2", "atom": "Si5", "which_is": "surface Si bonded to F and 2 Si, and to N of the species", "atoms_like_it_with_itself": 1, "bond_lengths_ang": {"F": [1.71], "Si": [2.38, 2.39], "species N": [2.0]}, "height_over_the_clean_face's_outermost_heavy_atom_ang": -1.3, "binding_energy_eV": {"r²SCAN": 107.01, "HSE06": 107.22, "PBEsol": 106.95}, "shifts": [{"from": "the substrate's own line", "eV": {"r²SCAN": 1.46, "HSE06": 1.5, "PBEsol": 1.32}, "initial-state_part_in_r²SCAN_eV": 1.16, "final-state_part_in_r²SCAN_eV": 0.3}], "in_r²SCAN": {"bader_charge_without_and_with_the_hole_e": [1.26, 0.21], "correction_for_the_hole's_images_already_included_eV": 2.56}}], "agreement_of_the_functionals": {"shifts_whose_sign_they_agree_on": 6, "shifts_whose_sign_they_disagree_on": 0, "their_mean_span": "0.17 eV, or 12% of the shifts' mean size"}, "clean_face's_top_atoms'_binding_energies_in_r²SCAN_eV": ["Si bonded to F and 3 Si, 1.5 Å deep: 106.64", "Si bonded to 4 Si, 2.7 Å deep: 105.44"], "structure": {"about": "In Å, with z along the outward normal. The atoms with lines are numbered, and the rest of the species and the slab's nearest atoms follow.", "cell_ang": [[10.872, 0.0, 0.0], [0.0, 10.872, 0.0], [0.0, 0.0, 25.0]], "atoms": ["Si1 0.00 0.00 0.00", "N2 1.08 -1.22 -0.94", "C3 2.49 -0.96 -0.53", "C4 -1.77 -0.54 -0.14", "Si5 0.90 -1.15 -2.93", "C 0.47 1.73 -0.47", "H 1.45 2.01 -0.07", "H 0.47 1.92 -1.54", "H -0.27 2.41 -0.03", "H -2.40 0.25 0.28", "H -1.95 -1.45 0.44", "H -2.11 -0.70 -1.16", "C 0.48 -0.19 1.80", "H 0.33 -1.19 2.21", "H -0.19 0.47 2.36", "H 1.50 0.13 2.02", "C 0.69 -2.59 -0.50", "H 2.71 0.11 -0.61", "H 3.20 -1.51 -1.14", "H 2.63 -1.28 0.51", "H -0.34 -2.79 -0.77", "H 0.80 -2.67 0.59", "H 1.34 -3.35 -0.94", "F -0.34 -0.02 -2.64", "F -2.07 -3.74 -1.69", "F 3.55 1.83 -1.68", "F 3.36 -3.65 -1.76", "Si 2.05 0.41 -4.31", "Si -0.65 -2.30 -4.34", "Si 2.77 -3.03 -3.15", "F -2.32 -8.82 -1.62", "F 5.89 -0.73 -1.64", "F 0.48 -6.10 -1.64", "Si -1.63 -4.10 -3.21", "Si 3.88 1.38 -3.20", "Si 5.55 -0.36 -3.18", "Si -0.79 -7.62 -4.35", "Si -2.62 -8.51 -3.17", "Si 0.11 -5.78 -3.18", "Si 4.62 -2.18 -4.35"]}, "run_times": ["the ground state of a slab in VASP, in PBEsol and then r²SCAN, with its answer to a field (102 atoms): 659 s on 16 vCPUs (AMD EPYC).", "the ground state of a slab in VASP, in PBEsol and then r²SCAN and then HSE06 (102 atoms): 769 s on 16 vCPUs (AMD EPYC).", "a core hole of a slab in VASP, in PBEsol and then r²SCAN, 5 runs (102 atoms): 250 to 480 s each on 16 vCPUs (AMD EPYC, Intel Xeon).", "a core hole of a slab in VASP, in PBEsol and then r²SCAN and then HSE06, 5 runs (102 atoms): 427 to 551 s each on 16 vCPUs (AMD EPYC, Intel Xeon)."]}